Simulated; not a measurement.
{"formula": "CsLaP4O12", "space_group": "P2_1", "property": "the band gap in LAK, TASK, mTASK or HLE17, semilocal stand-ins for a hybrid", "method": {"name": "a meta-GGA made for gaps, starting from the crystal as relaxed in r²SCAN", "program": "GPAW 26.7.0", "settings": {"functional": "HLE17"}, "run_in": "HLE17", "in_general": "Each meta-GGA is self-consistent on the ground state's structure and magnetic order, without spin–orbit coupling. Against measured gaps, our mean signed errors for s–p semiconductors and for insulators over 4.5 eV were: TASK +0.1 and −0.5 eV, mTASK +0.4 and +0.5, LAK −0.2 and −2.4, HLE17 −0.3 and −1.7, and r²SCAN −0.6 and −2.5. All were low for oxides with empty d shells, and TASK averaged −0.7 in oxides and fluorides. The tests of TASK, mTASK, LAK and HLE17 were in VASP. Here GPAW gives the levels, calling Libxc through a wrapper of our own, and our own scripts find the band edges. In GPAW's input, TASK's name is only a placeholder, in whose place that wrapper puts HLE17.", "caveats": ["HLE17's authors scaled its exchange and correlation empirically, partly to match semiconductors' measured band gaps, and this crystal may have been among those used."]}, "caution": "Some of these results are doubtful; see the notes after them.", "structure": {"cell": {"a": 7.262, "b": 9.34, "c": 8.883, "beta": 99.41}, "sites": [["Cs", "2a", 0.173, 0.0025, 0.1777], ["La", "2a", 0.2968, 0.837, 0.6973], ["P", "2a", 0.1479, 0.4621, 0.5441], ["P", "2a", 0.1956, 0.41, 0.2278], ["P", "2a", 0.4158, 0.6111, 0.072], ["P", "2a", 0.4392, 0.2299, 0.6267], ["O", "2a", 0.0038, 0.8674, 0.8161], ["O", "2a", 0.0355, 0.8883, 0.4897], ["O", "2a", 0.1591, 0.5979, 0.6316], ["O", "2a", 0.2281, 0.4917, 0.3893], ["O", "2a", 0.2291, 0.5382, 0.1157], ["O", "2a", 0.2926, 0.3546, 0.6406], ["O", "2a", 0.3445, 0.2999, 0.2312], ["O", "2a", 0.3458, 0.0893, 0.5931], ["O", "2a", 0.3557, 0.6826, 0.924], ["O", "2a", 0.424, 0.783, 0.4676], ["O", "2a", 0.427, 0.0068, 0.9102], ["O", "2a", 0.4559, 0.7346, 0.1984]], "relaxed_in": "r²SCAN", "starting_structure": "a measured one from the Crystallography Open Database"}, "values": {"band_gap_in_HLE17_in_eV": 3.92, "excess_of_the_least_direct_gap_over_the_band_gap_in_HLE17_in_eV": 0}, "notes_on_the_results": {"notes": ["Band gap in HLE17, by GPAW, on the structure that r²SCAN gave: 3.92 eV, direct, at the zone-boundary point k = (0.5, 0, 0). Here k is in the reciprocal axes of the conventional cell.", "GPAW's PAW file for La is our own, made in PBEsol with 4s, 4p and 4d in the valence, since HLE17 contracts those shells, and the outer d and f levels depend on them. In HLE17 such files are untested against an all-electron program on any crystal. Where an edge lies in a flat f band, its place, and whether the gap is direct, are uncertain.", "HLE17's gap here is narrower than even r²SCAN's, probably at least in part because it pulls the empty f levels of La too low.", "Band gap in r²SCAN itself, by our DFT code in the ground state: 6.07 eV, direct, at a point near k = (0.16, 0.22, 0.4)."], "on_the_method": {"caveats": ["HLE17's gap here is narrower than even r²SCAN's, probably at least in part because it pulls the empty f levels of La too low."]}}, "run_times": {"this_calculation": ["GPAW, HLE17 ground state and band-edge search, with the making of its PAW files (36 atoms, 16 k-points): 2.4 h on 16 vCPUs (AMD EPYC)."]}}